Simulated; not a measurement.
{"formula": "Ca8Ga2Sn", "space_group": "C2/m", "property": "relaxed structure and formation energy", "method": {"name": "r²SCAN", "program": "dft", "known_error": "On alloys and other crystals with few anions or none in our tests, it missed measured formation enthalpies by 0.05 eV per atom and volumes by 1.5% on average. Its competing phases and elements may have used any of our builds. Put on one zero, their energies agreed within 0.13 meV per atom in nine of ten, but about one magnetic run in fifty ended in another state."}, "notes": ["A learned potential took the relaxation's first steps, and DFT finished it. No distortion of lower symmetry was looked for, except any that an order of spins or orbitals brings, so the crystal may be unstable against one.", "The values with spin–orbit coupling rest on a further run, with no atom moved and the spins started along c. All the others leave it out.", "The hull is built from a list of measured and predicted phases of these elements, in the same method. Most of those were relaxed by a learned potential and then loosely by DFT, which in a few left the potential's cell as it was.", "The states at the Fermi level are averaged over about 0.1 eV.", "A label such as Ca1 counts that element's sites, in the structure's order.", "The formation energy is relative to fcc Ca, α-Ga and grey Sn.", "Our list of phases has no other structure of this formula, so none was compared.", "r²SCAN puts grey tin, the reference for Sn, about 0.1 eV per atom too far below white tin, the metal (against the real difference in Mehl et al., arXiv:2010.07168). So a metal's formation energy can be about 0.1 eV too high for each Sn atom, as our fit to measured intermetallics also finds, with a wide scatter. That changes its energy above the hull only where elemental Sn is a competing phase."], "caution": "Some of these results are doubtful; see the notes after them.", "values": {"formation_energy_eV_per_atom": -0.413, "energy_above_hull_meV_per_atom": 30, "cohesive_energy_eV_per_atom": 2.74, "band_gap_eV": 0.0, "states_at_fermi_level_per_eV_per_atom": 0.4, "unenhanced_sommerfeld_coefficient_mJ_per_K2_per_mol_of_atoms": 0.94, "density_g_per_cm3": 2.77, "volume_Å3_per_atom": 31.54, "magnetic_order": "ferromagnetic", "kind_of_order_is_decided_in_this_method": false, "net_moment_μB_per_formula_unit": 1.66, "formation_energy_with_spin_orbit_eV_per_atom": -0.413, "band_gap_with_spin_orbit_eV": 0.0, "states_at_fermi_level_with_spin_orbit_per_eV_per_atom": 0.4, "dimensions_of_bonding": 3, "is_polar": false, "nearest_neighbours_Å": {"Ca–Ga": 3.05, "Ca–Sn": 3.27}, "neighbours": {"Ca1": "2 Ga at 3.24 Å, 1 Sn at 3.27 Å and 7 Ca at 3.54 to 3.95 Å", "Ca2": "3 Ga (1 at 3.06 and 2 at 3.36 Å), 1 Sn at 3.33 Å and 8 Ca at 3.55 to 3.81 Å", "Ca3": "3 Ga (1 at 3.05 and 2 at 3.46 Å) and 8 Ca at 3.54 to 3.88 Å", "Ca4": "1 Ga at 3.10 Å, 2 Sn at 3.27 Å and 10 Ca at 3.58 to 4.10 Å", "Ga": "9 Ca at 3.05 to 3.46 Å", "Sn": "8 Ca (6 at 3.27 and 2 at 3.33 Å) [cube]"}, "lowest_mixture_of_other_formulas": [{"formula": "Ca28Ga11", "space_group": "Imm2", "share_of_atoms": 0.645, "formation_energy_eV_per_atom": -0.362, "structure_is_from": "the Materials Project"}, {"formula": "Ca2Sn", "space_group": "Pnma", "share_of_atoms": 0.273, "formation_energy_eV_per_atom": -0.766, "structure_is_from": "the Materials Project"}, {"formula": "Ca", "share_of_atoms": 0.083}], "energy_above_that_mixture_meV_per_atom": 30}, "structure": {"cell": {"a": 18.641, "b": 5.278, "c": 7.552, "beta": 111}, "sites": [["Ca", "4i", 0.0983, 0, 0.4562], ["Ca", "4i", 0.1721, 0, 0.9591], ["Ca", "4i", 0.3, 0, 0.6926], ["Ca", "4i", 0.4702, 0, 0.2192], ["Ga", "4i", 0.3204, 0, 0.3091], ["Sn", "2a", 0, 0, 0]], "relaxed_in": "r²SCAN", "before_relaxation": {"source": "a calculated one from the Alexandria database", "space_group": "C2/m", "cell": {"a": 18.566, "b": 5.295, "c": 7.623, "beta": 111.39}, "sites": [["Ca", "4i", 0.0992, 0, 0.4589], ["Ca", "4i", 0.1723, 0, 0.9551], ["Ca", "4i", 0.3036, 0, 0.6998], ["Ca", "4i", 0.4708, 0, 0.2242], ["Ga", "4i", 0.3193, 0, 0.3115], ["Sn", "2a", 0, 0, 0]]}}, "notes_on_the_results": {"notes": ["The relaxed crystal is itself among the listed phases, one from Alexandria.", "The magnetic order is undecided, since a rougher run with opposed spins, which are slight within the atomic spheres, ended near or below parallel spins and wasn't followed up. DFT often gives a metal weak moments that the real one lacks, so this one's may not be real."]}, "run_times": {"relaxation_and_ground_state": ["The learned potential PET-MAD, first guess at the structure, which DFT may not use (11 atoms): 9 s on 4 vCPUs (Intel Xeon).", "r²SCAN single point, 2 runs (11 atoms): 15 s (96 k-points, light settings) and 24 s (36 k-points, spin-polarised) on 4 vCPUs (AMD EPYC).", "r²SCAN single point, 11 runs: from 9 s (11 atoms, 315 k-points) to 56 s (22 atoms, 60 k-points, spin-polarised, light settings) on 16 vCPUs (AMD EPYC), summing to 4.7 min.", "r²SCAN relaxation, 2 runs (11 atoms, 135 k-points): 15 s (5 steps) and 36 s (spin-polarised, 4 steps) on 16 vCPUs (AMD EPYC).", "r²SCAN single point with band energies (11 atoms, 315 k-points, bands at 193 k-points, spin-polarised): 67 s on 16 vCPUs (AMD EPYC).", "r²SCAN single point with density of states (11 atoms, 72 k-points, 576-point k-mesh for the density of states, spin-polarised): 30 s on 16 vCPUs (AMD EPYC).", "r²SCAN+SOC single point with density of states (11 atoms, 72 k-points, 576-point k-mesh for the density of states): 2.2 min on 16 vCPUs (AMD EPYC).", "Together these used 2.5 vCPU-hours."]}}